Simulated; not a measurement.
{"step": "Ru(Me-amd)2(CO)2* → Ru(Me-amd)2(CO)* + CO*", "covered_by": "Ru*, 36 in the cell, or 22.3 a nm²", "abbreviations": {"Me-amd": "N,N'-dimethylacetamidinate, C4H9N2"}, "face": "RuAl(100)", "about": "Part of a network of reactions for the thermal atomic layer deposition of RuAl on itself. The slab was cut from the crystal at rev-vdW-DF2's lattice (a = 2.993 Å), and is 8.8 Å thick, with its lowest 57% of atoms held and Al outermost. In rev-vdW-DF2 it had the lowest surface energy of 8 endings of 5 low-index faces that aren't polar, each in its smallest cell, at chemical potentials midway between those of the film's equilibria with its two neighbouring solids. In rev-vdW-DF2's tests of this slab with Cl, CO and an adatom, a finer k-mesh than the energies' moved an energy of adsorption by up to 0.02 eV (0.9%), a wider cell (where the site was the same) by 0.02 eV (0.9%), and more held layers by 0.02 eV (1.2%), where the percentages are of those energies' mean size.", "method": "Plane-wave PAW DFT in our DFT code. rev-vdW-DF2 made the structures and vibrations, from starts that learned potentials proposed, and r²SCAN+rVV10, optB88-vdW and RPBE are single points on those structures. optB88-vdW is close kin to rev-vdW-DF2, so their agreement shows little. RPBE has no dispersion, so it binds large fragments too weakly, to the slab and to each other. A star marks what is adsorbed. Energies are electronic, with no zero-point energy unless they say so. PET-MAD ran with D3 dispersion. The slab is Al72Ru54, with its lowest 72 atoms held, in a cell of 1.61 nm² by 30 Å, with a dipole correction. Its k-mesh is 2×2 shifted for structures and 3×3 for energies, which are extrapolated from a Gaussian smearing of 0.2 eV. Each energy had a search for lower electronic states. rev-vdW-DF2's also tested for a magnet, and the other methods have spin only where it found one. In a bond or a structure the slab's atoms are marked (s) and the layer's (l), and z is from the slab's highest atom under the layer alone. Atoms count as bonded within 1.22 times the sum of their covalent radii plus 0.1 Å, and hollows of different stacking aren't told apart. Wavenumbers are with the slab held still, so by the reduced mass the stretch of a bond to one of its atoms is too low, by up to about half where that atom is much the lighter. The layer is held still too, so the stretch of a heavy atom's bond to one of its light atoms can be several times too low. The layer serves as the surface. Its atoms stay near their places in the lowest arrangement found in which all touch the slab, and none of the slab's moves by over about 1.8 Å. Each energy is taken against that layer alone. Whatever the equation names is added to the whole layer. Whether such a layer would form, or last at a process's temperature, isn't tested here. Each reactant and product is at its lowest found, in a cell of its own with the whole layer.", "the_layer_alone_in_rev-vdW-DF2": {"copies_by_their_bonds": {"Ru to 4 Al and 1 Ru": 18, "Ru to 1 Al": 10, "no bond to the slab": 8}, "contacts_of_bonding_length_between_copies": {"Ru–Ru": 124}}, "search": "The learned potential PET-MAD began 18 scans and 40 guesses with the bonds half made, and refined the lowest. DFT tried 3 of its lowest paths, and a lower one may exist. Moves between sites are taken to be faster than the step.", "known_errors": ["Against 15 barriers of small molecules on Ru, Rh, Ir and NiAl, derived from measurements (three are those of functionals that match molecular beams, one of them RPBE), the mean absolute error was 0.41 eV (46% of the mean size) in rev-vdW-DF2, 0.50 (55%) in r²SCAN+rVV10, 0.35 (39%) in optB88-vdW and 0.16 (18%) in RPBE. On average rev-vdW-DF2 put the 7 from the gas 0.56 eV (77%) too low, the 5 splittings on the surface 0.29 eV (31%) too low and the 3 recombinations 0.28 eV (22%) too high. In rev-vdW-DF2, 29 differences between them of over 0.2 eV (0.87 on average) were 58% off, and 86% had the right sign. So rev-vdW-DF2 missed our pass mark (0.2 eV and 25%, with differences under 50% off and 85% right in sign). RPBE met it. Trends between faces are barely tested. No measured case had a halogen, a precursor or a large ligand, or was on Mo or a silicide.", "In all 26 whole reactions that were checked against tabulated enthalpies (of metal halides, carbonyls and RuO₄), all four methods put the way from the gaseous precursor to the film too far uphill, by a mean 1.6 to 1.9 eV a molecule (47% to 57% of the mean size). Their spread doesn't show this error, and how it's shared among the steps is unknown.", "That check is of clean faces. Among spectators only two values were checked, water's binding among O on Ru and CO's barrier to burning among O on Rh (with 0.44 of a layer, against the measured 0.5), and the mean absolute error was 0.18 eV (20% of the mean size) in rev-vdW-DF2, 0.33 (37%) in r²SCAN+rVV10, 0.18 (21%) in optB88-vdW and 0.27 (30%) in RPBE. These are too few for a pass.", "A lower arrangement may exist. A fragment that is no step's reactant has seldom had such a start.", "Of 161 random states and tops on covered faces, a search twice as long from another seed found one lower by over 0.1 eV for 29 (18%), by 1.12 eV at most, and only a higher one for 25. It found one for 1 of the 2 that had none.", "In 14 random cases with no spin in the narrower cells, VASP's r²SCAN+rVV10 gave the saddles' heights over their two ends within 0.008 eV of this program's on average (1.0% of their mean size), and 0.04 eV at worst."], "outcome": "The top is a saddle that was converged on DFT's forces, with a negative curvature along its mode. DFT relaxations from its two sides gave the structures before and after it. Those could stop at 0.05 eV/Å, so either may be a shelf and no true minimum.", "top_above_the_reactants_eV": {"covered": {"rev-vdW-DF2": 0.33, "r²SCAN+rVV10": 0.23, "optB88-vdW": 0.3, "RPBE": 0.22, "range": "0.11 eV, 41% of their mean size (0.10 eV without RPBE)"}, "clean": {"rev-vdW-DF2": 0.93, "r²SCAN+rVV10": 0.84, "optB88-vdW": 0.99, "RPBE": 1.03}}, "top_above_the_free_molecule_eV": {"covered": {"rev-vdW-DF2": -6.38, "r²SCAN+rVV10": -6.69, "optB88-vdW": -6.25, "RPBE": -2.65, "range": "4.04 eV, 74% of their mean size (0.44 eV without RPBE)", "signs": "agree"}, "clean": {"rev-vdW-DF2": -1.26, "r²SCAN+rVV10": -1.4, "optB88-vdW": -1.44, "RPBE": 0.96}}, "rise_of_the_top_from_the_clean_face_eV": {"rev-vdW-DF2": -5.13, "r²SCAN+rVV10": -5.29, "optB88-vdW": -4.81, "RPBE": -3.61, "range": "1.68 eV, 36% of their mean size (0.48 eV without RPBE)", "signs": "agree"}, "rates": {"about": "By transition-state theory, at kT/h over the highest in free energy of the top and the two sides, with no tunnelling, diffusion or count of equivalent paths. Where two fragments meet, a constant is per site, and is to be multiplied by both coverages. The adsorbate's atoms vibrate harmonically on a rigid slab, with imaginary modes and those under 50 cm⁻¹ raised to that, which understates the entropy of what is loosely bound. They leave out the layer's own vibrations and the entropy of its arrangements. The products apart have no energy here, so no rise to them is counted.", "°C": [200, 300, 400], "forward": {"rev-vdW-DF2_zero_point_change_to_the_top_eV": 0.0, "rev-vdW-DF2_prefactor_over_the_top_at_300_°C_per_s": "1.2e+13", "log10_rate_constant_per_s": {"rev-vdW-DF2": [9.5, 10.2, 10.6], "r²SCAN+rVV10": [10.6, 11.1, 11.4], "optB88-vdW": [9.9, 10.5, 10.9], "RPBE": [10.7, 11.2, 11.5], "range": [1.2, 1.0, 0.9], "range_without_RPBE": [1.1, 0.9, 0.8]}}, "from_the_gas": {"about": "Of an ideal gas that is trapped at every collision, and then either leaves or takes this step, on 15 sites a nm².", "collisions_per_site_and_s_at_10_Pa": [4500.0, 4100.0, 3700.0], "log10_chance_per_collision": {"rev-vdW-DF2": [0.0, 0.0, 0.0], "r²SCAN+rVV10": [0.0, 0.0, 0.0], "optB88-vdW": [0.0, 0.0, 0.0], "RPBE": [0.0, 0.0, 0.0], "range": [0.0, 0.0, 0.0], "range_without_RPBE": [0.0, 0.0, 0.0]}}}, "in_rev-vdW-DF2": {"apart": {"Ru(Me-amd)2(CO)2*": "Ru to 4 Ru; N to 1 Ru (×2); N to 2 Ru (×2); C to 1 Ru (×2)"}, "along_the_path": {"before": {"eV_against_the_top_on_the_structures_mesh": -0.32, "parting_Ru1–C32_Å": 2.03, "bonded": "Ru to 4 Ru; N to 1 Ru (×2); N to 2 Ru (×2); C to 1 Ru (×2)"}, "top": {"eV_against_the_top_on_the_structures_mesh": 0.0, "parting_Ru1–C32_Å": 2.45, "bonded": "Ru to 4 Ru; N to 1 Ru (×3); C to 1 Ru (×2); N to 2 Ru"}, "after": {"eV_against_the_top_on_the_structures_mesh": -0.6, "parting_Ru1–C32_Å": 3.49, "bonded": "Ru to 4 Ru; N to 1 Ru (×3); C to 1 Ru; N to 2 Ru; C to 2 Ru"}}, "at_the_top": {"bonds_to_the_slab_Å": {"Ru1–Ru(l)": [2.75, 2.93, 3.06, 3.08], "N6–Ru(l)": [2.05], "N12–Ru(l)": [2.02], "N21–Ru(l)": [2.03], "C22–Ru(l)": [2.19], "N27–Ru(l)": [2.04, 2.21], "C32–Ru(l)": [1.9]}, "own_bonds_Å": {"Ru1–N6": 2.23, "C2–N6": 1.48, "Ru1–C7": 2.18, "N6–C7": 1.39, "C7–C8": 1.5, "Ru1–N12": 2.36, "C7–N12": 1.38, "N12–C13": 1.48, "Ru1–N21": 2.16, "C17–N21": 1.48, "N21–C22": 1.48, "C22–C23": 1.52, "C22–N27": 1.46, "N27–C28": 1.48, "Ru1–C32": 2.45, "C32–O33": 1.19, "Ru1–C34": 1.84, "C34–O35": 1.17}, "bader_charge_e": -1.07, "bader_charges_e": {"Ru1": 0.67, "C2": 0.3, "N6": -1.02, "C7": 0.75, "C8": 0.03, "N12": -1.03, "C13": 0.3, "C17": 0.29, "N21": -0.93, "C22": 0.45, "C23": 0.01, "N27": -0.94, "C28": 0.3, "C32": 0.72, "O33": -1.14, "C34": 0.85, "O35": -1.13}, "work_function_eV": {"the_layer_alone": 5.03, "with_it": 4.01}, "moment_of_the_cell_μB": {"the_layer_alone": 4.89, "with_it": 1.63}, "wavenumbers_cm-1": "171i 55 75 85 91 96 115 121 128 133 145 149 167 186 196 202 219 229 238 244 257 262 271 276 285 288 300 344 348 374 381 392 416 431 441 469 479 484 501 508 510 518 579 609 652 719 777 845 932 986 1000 1001 1002 1031 1058 1069 1076 1081 1085 1088 1103 1119 1131 1134 1180 1293 1320 1346 1362 1382 1384 1388 1392 1411 1413 1416 1417 1425 1427 1430 1436 1441 1445 1451 1454 1751 1903 2902 2910 2916 2923 2928 2937 2974 2987 2997 3002 3003 3011 3014 3024 3026 3045 3047 3085", "structure_Å": "Ru1 0.00 0.00 5.18; C2 0.06 3.21 5.72; H3 0.53 2.86 6.64; H4 -0.65 4.03 5.93; H5 0.84 3.60 5.05; N6 -0.65 2.12 5.01; C7 -1.57 1.40 5.76; C8 -1.97 1.86 7.14; H9 -2.78 2.60 7.03; H10 -1.14 2.33 7.67; H11 -2.34 1.03 7.74; N12 -2.32 0.45 5.11; C13 -3.35 -0.27 5.88; H14 -4.18 0.41 6.13; H15 -2.94 -0.73 6.79; H16 -3.76 -1.07 5.24; C17 -0.79 -2.87 5.83; H18 -0.83 -3.93 5.53; H19 -1.76 -2.42 5.59; H20 -0.60 -2.79 6.91; N21 0.26 -2.14 5.08; C22 1.57 -2.82 5.03; C23 1.84 -3.82 6.16; H24 1.12 -4.64 6.14; H25 1.80 -3.34 7.16; H26 2.84 -4.26 6.03; N27 2.66 -1.89 4.78; C28 3.51 -1.52 5.93; H29 4.05 -2.40 6.31; H30 2.91 -1.09 6.75; H31 4.25 -0.78 5.59; C32 2.22 0.95 4.75; O33 2.71 1.73 5.50; C34 0.62 -0.02 6.91; O35 0.95 -0.05 8.03; Ru(l) -0.41 2.11 2.97; Ru(l) 2.03 -0.32 3.35; Ru(l) -0.18 -2.05 3.09; Ru(l) -2.27 0.09 3.13; Ru(l) 1.61 -3.98 3.17; Ru(l) 3.67 -2.31 3.06"}}, "notes": ["Ru(Me-amd)2(CO)2* is bound differently on the clean face (Ru to 1 Al; N to 1 Al; O to 1 Al (×2); C to 1 Al), so the two faces' values are of unlike states.", "The two faces' tops are bound in unlike ways, so their difference includes a change of path."], "doubts": ["Some of these results are doubtful; see the notes after them."], "notes_on_the_results": {"doubts": ["Ru(Me-amd)2(CO)2* has a moment in r²SCAN+rVV10 that differs from rev-vdW-DF2's by over 2 μB, so that energy may include the slab's own magnetism.", "In rev-vdW-DF2 1 of 5 starts of Ru(Me-amd)2(CO)2* didn't stay as they were. The lowest of those became Ru(Me-amd)(CO)2* + Me-amd*, 0.25 eV below the given state, which may be short-lived.", "The top has a moment in r²SCAN+rVV10 that differs from rev-vdW-DF2's by over 2 μB, so that energy may include the slab's own magnetism.", "The top had the program's warning on its electronic state: unconfirmed state.", "The layer alone has a moment in r²SCAN+rVV10 and RPBE that differs from rev-vdW-DF2's by over 2 μB, so that energy may include the slab's own magnetism."]}, "run_times": ["a search for a fragment's layers with the learned potential PET-MAD (164 atoms): 3,886 s on 16 vCPUs (AMD EPYC).", "anneals by molecular dynamics, and relaxations with a learned potential, and not DFT (162 atoms): 92 s on one shared H100.", "relaxations with a learned potential, and not DFT (162 atoms): 1 s on one shared H100.", "rev-vdW-DF2 relaxation of a slab in our DFT code, 3 runs (162 atoms): 983 to 1,100 s each on 16 vCPUs (AMD EPYC, Intel Xeon).", "rev-vdW-DF2 single point on a slab in our DFT code, with a search for lower electronic states, 3 runs (162 to 197 atoms): 1,117 to 6,547 s each on 32 vCPUs (AMD EPYC, Intel Xeon).", "a search for a fragment's poses with the learned potential PET-MAD (197 atoms): 2,794 s on 16 vCPUs (AMD EPYC).", "a search for a step's saddles with the learned potential PET-MAD (197 atoms): 3,498 s on 16 vCPUs (Intel Xeon).", "rev-vdW-DF2 search for a saddle and its ends in our DFT code, with the learned potential PET-MAD choosing the steps (197 atoms): 7,998 s on 16 vCPUs (AMD EPYC).", "r²SCAN+rVV10 single point on a slab in our DFT code, with a search for lower electronic states, 2 runs (162 to 197 atoms): 793 to 2,914 s each on 32 vCPUs (AMD EPYC).", "optB88-vdW single point on a slab in our DFT code, with a search for lower electronic states, 2 runs (162 to 197 atoms): 394 to 628 s each on 32 vCPUs (AMD EPYC).", "RPBE single point on a slab in our DFT code, with a search for lower electronic states, 2 runs (162 to 197 atoms): 288 to 1,516 s each on 32 vCPUs (AMD EPYC, Intel Xeon).", "rev-vdW-DF2 single point on a slab in our DFT code, with a search for lower electronic states (162 atoms): 804 s on 16 vCPUs (Intel Xeon).", "rev-vdW-DF2 force constants of an adsorbate by finite differences in our DFT code, 6 runs (197 atoms): 3,006 to 9,226 s each on 16 vCPUs (AMD EPYC, Intel Xeon)."]}